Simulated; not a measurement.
{"formula": "YRuZn", "space_group": "Imma", "property": "Bader charges", "method": {"name": "r²SCAN, with Bader's analysis of the density", "program": "our DFT code", "known_error": "In our tests on over 100 crystals, our DFT code's and VASP's mean charges of an element differed by 0.01 e in the median, and by about 0.3 e at most, in perchlorates, where our DFT code's match a calculation with all the electrons."}, "notes": ["A Bader charge is not an oxidation state: in a salt it's usually smaller, and in an alloy it also counts how the atoms share the space.", "Our own script averages the atoms' charges, and gives any maximum of the density on a bond between two like atoms of a non-metal or metalloid to those atoms.", "Electrons between the atoms, as in an electride, count as an atom's unless the density has a maximum there.", "The remaining notes are on the crystal's structure and ground state.", "r²SCAN can give a metal moments that are too large, or that the real one lacks, and can choose the wrong order."], "caution": "The crystal's structure or ground state is in some doubt; see the notes after the results.", "values": {"mean_charges_e": {"Y": 1.53, "Ru": -1.16, "Zn": -0.37}, "mean_basin_volumes_Å3": {"Y": 15.4, "Ru": 22.1, "Zn": 16.1}}, "structure": {"cell": {"a": 5.246, "b": 5.441, "c": 7.514}, "sites": [["Y", "4e", 0, 0.25, 0.6315], ["Ru", "4a", 0, 0, 0], ["Zn", "4c", 0.25, 0.25, 0.25]], "relaxed_in": "r²SCAN", "starting_structure": "a calculated one from the Alexandria database"}, "ground_state": {"method": "r²SCAN", "program": "our DFT code", "energy_above_hull_meV_per_atom": 2, "magnetic_order": "ferromagnetic"}, "notes_on_the_results": {"notes": ["The remaining notes are on the crystal's structure and ground state.", "The ground state leaves out spin–orbit coupling, which is strong on Ru, and can change or remove the moments, and with them the order and any gap."]}, "run_times": {"this_property": ["Our DFT code, r²SCAN single point with Bader charges (6 atoms, 1,008 k-points, spin-polarised): 28 s on 16 vCPUs (AMD EPYC)."]}}